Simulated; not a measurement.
{"formula": "Zr3IBr7", "space_group": "P3m1", "property": "band gap", "method": {"name": "HSE06, without phonons or spin–orbit coupling, but for the values that name the coupling", "program": "dft", "known_error": "We have no test on such magnets, and in our tests on 44 magnetic insulators of 3d metals HSE06 missed the measured gap by 0.7 eV on average."}, "notes": ["The least direct gap is taken within one spin.", "HSE06's band edges were sought on its k-mesh, at points where the ground state's bands lie at or near their edges, and where its own levels pointed to a narrower gap. So a place that symmetry doesn't fix is usually taken from those bands, and is only rough.", "That is with the moments along c, and is only an estimate, since a magnet's band edges may be other states in the two methods.", "Coordinates of k are in the reciprocal axes of the conventional cell.", "The remaining notes are on the crystal's structure and ground state.", "r²SCAN+rVV10 can choose the wrong magnetic order, or give one to a crystal that really has none."], "caution": "The crystal's structure or ground state is in some doubt; see the notes after the results.", "structure": {"cell": {"a": 7.44, "c": 6.909}, "sites": [["Zr", "3d", 0.1436, 0.8564, 0], ["I", "1a", 0, 0, 0.3224], ["Br", "1b", "1/3", "2/3", 0.7785], ["Br", "3d", 0.5011, 0.4989, 0.2122], ["Br", "3d", 0.8296, 0.1704, 0.7523]], "relaxed_in": "r²SCAN+rVV10", "starting_structure": "a calculated one from the Alexandria database"}, "values": {"band_gap_eV": 1.39, "gap_type": "indirect", "valence_top_at": "K", "conduction_bottom_at": "A", "least_direct_gap_eV": 1.45, "least_direct_gap_at": "near k = (0, 0, 0.23)", "band_gap_with_spin_orbit_eV": 1.38, "sizes_of_the_largest_moments_within_atomic_spheres_μB": {"Zr": 0.37}}, "ground_state": {"method": "r²SCAN+rVV10", "program": "dft", "energy_above_hull_meV_per_atom": 0, "band_gap_eV": 0.89, "band_gap_with_spin_orbit_eV": 0.88, "magnetic_order": "ferromagnetic", "kind_of_order_is_decided_in_this_method": false}, "notes_on_the_results": {"notes": ["Both edges belong to the minority spin.", "The gap with spin–orbit coupling is HSE06's, less the 0.01 eV that the coupling takes from the gap in r²SCAN+rVV10 on this structure.", "The remaining notes are on the crystal's structure and ground state.", "The magnetic order is undecided, since the lowest states are too close to rank with confidence.", "The gap depends on the order: in r²SCAN+rVV10 and on the same k-points, another state, with opposed spins and no net moment, has a gap that is 0.16 eV wider."]}, "run_times": {"this_property": ["HSE06 single point with band energies (11 atoms, 3×3×3 k-mesh, bands at 6 k-points, spin-polarised): 43 s on 16 vCPUs (AMD EPYC)."]}}